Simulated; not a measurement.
{"formula": "TaS3", "space_group": "P2_1/m", "property": "core-level shift in X-ray photoemission", "of": {"line": "Ta 4f", "reference": "tantalum, in space group 229"}, "method": {"name": "r²SCAN without spin–orbit coupling, with a core electron lifted to the Fermi level on one atom in a supercell of 72 atoms, and the valence electrons relaxed (ΔSCF). Our own script subtracts the reference crystal's result", "program": "VASP 6.6.1", "known_error": "In our tests on 43 lines of metals it missed the measured shifts by 0.3 eV on average, and Pd's and Pt's in intermetallics were about 0.6 too high."}, "notes": ["The sites of Ta are numbered as the structure lists them, and a value without a site is the mean over its atoms.", "A positive shift is a higher binding energy than the reference's. The initial-state part is from the level's depth in the ground state, and the screening part is positive where the hole is screened less well than in the reference. Satellites, vibrations and surfaces are left out.", "The level's depth is from the crystal's own cell, and the screening part from two runs of the supercell with the same settings, with the hole and without. There the hole's atom is a species of its own, and the others may have softer PAW files.", "The reference was calculated at its measured structure."], "structure": {"cell": {"a": 9.56, "b": 3.349, "c": 14.738, "beta": 107.66}, "sites": [["Ta", "2e", 0.024, 0.25, 0.3815], ["Ta", "2e", 0.339, 0.25, 0.0409], ["Ta", "2e", 0.3947, 0.25, 0.7023], ["S", "2e", 0.1265, 0.25, 0.5642], ["S", "2e", 0.4051, 0.25, 0.2238], ["S", "2e", 0.4612, 0.25, 0.9062], ["S", "2e", 0.5845, 0.25, 0.4158], ["S", "2e", 0.7705, 0.25, 0.2536], ["S", "2e", 0.7718, 0.25, 0.5997], ["S", "2e", 0.8251, 0.25, 0.0693], ["S", "2e", 0.8398, 0.25, 0.9315], ["S", "2e", 0.9344, 0.25, 0.7343]], "relaxed_in": "r²SCAN+rVV10", "starting_structure": "a measured one from the Crystallography Open Database"}, "values": {"binding_energy_from_the_fermi_level_eV": 24.05, "binding_energy_shift_eV": 2.45, "initial_state_part_eV": 2.42, "screening_part_eV": 0.03, "binding_energy_from_the_fermi_level_by_site_eV": {"Ta1": 23.88, "Ta2": 23.81, "Ta3": 24.47}, "binding_energy_shift_by_site_eV": {"Ta1": 2.28, "Ta2": 2.21, "Ta3": 2.87}, "initial_state_part_by_site_eV": {"Ta1": 2.29, "Ta2": 2.26, "Ta3": 2.71}, "screening_part_by_site_eV": {"Ta1": -0.02, "Ta2": -0.05, "Ta3": 0.16}, "counted_from": "the Fermi level", "reference_counted_from": "the Fermi level"}, "ground_state": {"method": "r²SCAN+rVV10", "program": "our DFT code", "energy_above_hull_meV_per_atom": 0, "magnetic_order": "none"}, "run_times": {"this_property": ["VASP, r²SCAN ground state with its core levels, 2 runs: 19 s (1 atom, 23×23×23 k-mesh) and 9.1 min (24 atoms, 216 k-points) on 16 vCPUs (AMD EPYC).", "VASP, r²SCAN ΔSCF core-level binding energy from a ground state and a core-hole run, 4 runs: from 5.0 min (27 atoms, 4×4×4 k-mesh) to 20 min (72 atoms, 24 k-points) on 16 vCPUs (Intel Xeon), summing to 62 min.", "Together these used 19 vCPU-hours.", "Its runs, timed or not, include those on its reference."]}}